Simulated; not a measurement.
{"formula": "Bi5In2O12", "space_group": "C2/m", "property": "magnetic moments under pressure", "method": {"name": "r²SCAN, from cells of slightly less and more volume with the shape and atoms relaxed, at 0 K", "program": "dft", "known_error": "In our tests of r²SCAN on three strongly magnetic metals, the net moment's fall with pressure was within 12% of the measured one in two of them, but three times too small in YFe₂, and in 29 crystals whose d ln m/d ln V was 1 or more, another meta-GGA found no magnetic order in half, and typically differed by a factor of two in the rest."}, "notes": ["The values leave out spin–orbit coupling.", "The remaining notes are on the crystal's structure and ground state.", "Without a U, r²SCAN can turn an insulating oxide or halide with moments into a metal.", "r²SCAN can give a metal moments that are too large, or that the real one lacks, and can choose the wrong order."], "caution": "Some of these results are doubtful; see the notes after them.", "values": {"log_moment_slope_with_log_volume": null, "hydrostatic_bulk_modulus_GPa": 115}, "structure": {"cell": {"a": 12.326, "b": 6.49, "c": 7.149, "beta": 105.92}, "sites": [["Bi", "2a", 0, 0, 0], ["Bi", "4i", 0.3063, 0, 0.6473], ["Bi", "4i", 0.309, 0, 0.1374], ["In", "4h", 0, 0.2412, 0.5], ["O", "4i", 0.0208, 0, 0.3101], ["O", "4i", 0.4944, 0, 0.6993], ["O", "8j", 0.1376, 0.2136, 0.0408], ["O", "8j", 0.1776, 0.2946, 0.6026]], "relaxed_in": "r²SCAN", "starting_structure": "a calculated one from the Alexandria database"}, "ground_state": {"method": "r²SCAN", "program": "dft", "energy_above_hull_meV_per_atom": 85, "magnetic_order": "ferromagnetic", "kind_of_order_is_decided_in_this_method": false}, "notes_on_the_results": {"notes": ["With 2% less and more volume (steps of 0.02 in ln V), and the shape and atoms relaxed, in the same magnetic order, the pressure changes by +2.45 and −2.15 GPa, which is a bulk modulus of 115 GPa. Each 1% of volume changes a by 0.28%, b by 0.35% and c by 0.37%, and the angles too.", "The integral of the spin density's size, which is 0.06 μB per atom, changes by −5.29% when squeezed and by +2.85% when stretched. Those make no single slope, as where the spin state changes. The squeezed side alone gives a d ln m/d ln V of 2.65 and the stretched side 1.42, and neither counts as a result.", "The remaining notes are on the crystal's structure and ground state.", "The magnetic order is undecided, since the lowest states are too close to rank with confidence.", "By the formula's charges, its Bi has a partly filled s shell, so in the real crystal those ions may split into two valences, and have no moments. In our tests the lowest forms of BaBiO₃, SrBiO₃ and BiO₂ had two Bi sites and no moments."]}, "run_times": {"this_property": ["r²SCAN relaxation in a fixed cell, 9 runs (19 atoms, 360 k-points, spin-polarised): from 71 s to 3.3 min (both of those: 5 steps) on 16 vCPUs, summing to 18 min."]}}